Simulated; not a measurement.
{"formula": "MgZn3Se4", "space_group": "P-43m", "property": "a dopant's or impurity's charge states, levels and formation energy", "of": {"defect": "interstitial Ta"}, "series": ["Guests between the atoms in MgZn3Se4 (P-43m)", "Ta between the atoms in different crystals"], "results": {"r²SCAN": {"method": {"name": "r²SCAN supercell at one k-point, searched from several starting structures in PBEsol, with more supplied afterwards, corrected for its size, and set against HSE06's band edges, with the energies of the states that are stable or nearly so from a larger supercell of 96 atoms", "program": "VASP 6.6.1 for the supercells and the alignment of the band edges, and our DFT code for the host's permittivities, gap in HSE06 and competing phases, with our own scripts for the search, the relaxations and the size correction", "known_error": "As it's run here, against 10 measured levels of interstitials (all in Si or Ge), this method was 0.08 eV off on average, or 7% of the gap (18% at worst), where guessing mid-gap is 27% off. Any that it didn't find in the gap (2) count as at its edge. That passed our mark. As it's run here, against 33 measured levels of 4d and 5d metals on a site (21 in Si or Ge), this method was 0.18 eV off on average, or 14% of the gap (35% at worst), and mostly too high, where guessing mid-gap is 26% off. Any that it didn't find in the gap (5) count as at its edge. That passed our mark. The tests of the method as it's run here weren't blind: the calculation, and our rules for which values count, were refined after results on those cases had been seen, though nothing was fitted to them. Formation energies were checked only for 8 interstitial 3d metals in Si, and were 0.43 eV (16%) from measured ones on average, and mostly too low.", "formation_energies": "They are VASP's, all lowered by 0.06 eV, which is our DFT code's difference from it on single points at a charge of +2, each with its own elements. That is because VASP's PAW files here are lighter."}, "values": {"host_band_gap_in_HSE06_eV": 2.64, "stable_charges": [4, 2, 1, -1], "further_charges_may_be_stable": true, "transition_levels": [{"charges": "+4/+2", "above_valence_band_eV": 0.6, "below_conduction_band_eV": 2.04}, {"charges": "+2/+1", "above_valence_band_eV": 1.96, "below_conduction_band_eV": 0.68}, {"charges": "+1/-1", "above_valence_band_eV": 2.48, "below_conduction_band_eV": 0.15}], "formation_energy_with_fermi_level_at_valence_band_top_eV": {"+5": -0.26, "+4": -0.33, "+3": 0.33, "+2": 0.87, "+1": 2.83, "0": 5.36, "-1": 7.8}, "formation_energy_with_fermi_level_in_mid_gap_eV": 3.51, "growth_for_these_energies": {"favours_the_defect": "most", "chemical_potentials_from_elements_at_0_K_eV": {"Ta": -0.06}, "in_equilibrium_with": ["the phases into which the crystal would decompose, in its place", "solid Ta₆Zn₇ from the Materials Project", "solid Ta₃Se₂ (structure by analogy)", "solid ZnSe from the Materials Project"]}, "unpaired_electrons": {"+4": 1, "+2": 3, "+1": 2, "-1": 0}, "capture_of_a_carrier": {"charge_before": 1, "captures": "hole", "zero_phonon_line_eV": 1.96, "relaxation_energy_eV": 0.67, "mean_phonon_energy_meV": 17, "huang_rhys_factor": 39.1, "classical_barrier_to_nonradiative_capture_eV": 0.62, "emission_peak_if_radiative_eV": 1.29, "emission_width_at_300_K_eV": 0.45}}, "bader_charges": {"method": "Bader's partition of r²SCAN's density in our DFT code, on VASP's structures and spins, in units of e. They are usually much smaller than formal charges.", "by_the_cell's_charge": {"+4": {"guest": 1.72, "nearest_neighbours": [{"element": "Se", "count": 4, "mean_charge": -0.91, "in_the_perfect_crystal": -1.04}]}, "+2": {"guest": 1.16, "nearest_neighbours": [{"element": "Mg", "count": 1, "mean_charge": 1.65, "in_the_perfect_crystal": 1.64}, {"element": "Zn", "count": 3, "mean_charge": 0.78, "in_the_perfect_crystal": 0.84}, {"element": "Se", "count": 6, "mean_charge": -1.03, "in_the_perfect_crystal": -1.04}]}, "+1": {"guest": 1.09, "nearest_neighbours": [{"element": "Mg", "count": 1, "mean_charge": 1.64, "in_the_perfect_crystal": 1.64}, {"element": "Zn", "count": 3, "mean_charge": 0.68, "in_the_perfect_crystal": 0.84}, {"element": "Se", "count": 6, "mean_charge": -1.06, "in_the_perfect_crystal": -1.04}]}, "−1": {"guest": 1.03, "nearest_neighbours": [{"element": "Mg", "count": 1, "mean_charge": 1.62, "in_the_perfect_crystal": 1.64}, {"element": "Zn", "count": 3, "mean_charge": 0.31, "in_the_perfect_crystal": 0.84}, {"element": "Se", "count": 4, "mean_charge": -1.07, "in_the_perfect_crystal": -1.04}]}}}, "second_code": {"method": "Our DFT code repeated the stable states in r²SCAN as single points on VASP's structures and spins, with its own PAW files and its own energies of the elements. It then searched each for a lower electronic state, with the spin free and the atoms held. The structures, the band edges, any change in a larger supercell and any hydrogen-like estimate are taken from the first calculation, so those aren't checked.", "levels_above_valence_band": {"(+4/+2)": {"VASP_eV": 0.6, "dft_eV": 0.59, "difference_as_percent_of_the_gap": -0.5}, "(+2/+1)": {"VASP_eV": 1.96, "dft_eV": 1.98, "difference_as_percent_of_the_gap": 0.9}, "(+1/−1)": {"VASP_eV": 2.48, "dft_eV": 2.5, "difference_as_percent_of_the_gap": 0.5}}, "formation_energy_from_the_elements_in_mid_gap": {"VASP_eV": 3.51, "dft_eV": 3.44, "difference_as_percent": -1.8}, "search_by_charge": {"+4": "It found no state more than 0.05 eV lower.", "+2": "It found no state more than 0.05 eV lower.", "+1": "It found no state more than 0.05 eV lower.", "−1": "It found no state more than 0.05 eV lower."}}}, "HSE06": {"method": {"name": "HSE06 supercell at one k-point, with the atoms relaxed from where r²SCAN left them after a search in PBEsol, and from the structures that were supplied afterwards, and corrected for its size, with r²SCAN's changes of energy in a larger supercell of 96 atoms", "program": "Our DFT code, after the semilocal runs in VASP 6.6.1, with our own scripts for the search, the relaxations and the size correction", "known_error": "As it's run here, against 9 measured levels of interstitials (all in Si or Ge), this method was 0.13 eV off on average, or 12% of the gap (28% at worst), where guessing mid-gap is 26% off. Any that it didn't find in the gap (2) count as at its edge. That missed our pass mark, since it lacked over a fifth of the levels. It gave no value for 1 more. As it's run here, against 33 measured levels of 4d and 5d metals on a site (21 in Si or Ge), this method was 0.12 eV off on average, or 10% of the gap (32% at worst), and mostly too high, where guessing mid-gap is 26% off. Any that it didn't find in the gap (6) count as at its edge. That passed our mark. The tests of the method as it's run here weren't blind: the calculation, and our rules for which values count, were refined after results on those cases had been seen, though nothing was fitted to them."}, "values": {"host_band_gap_eV": 2.64, "stable_charges": null, "transition_levels": [{"charges": "+4/+3", "above_valence_band_eV": 0.46, "below_conduction_band_eV": 2.18}, {"charges": "+3/+2", "above_valence_band_eV": 0.54, "below_conduction_band_eV": 2.1}, {"charges": "+2/+1", "above_valence_band_eV": 2.08, "below_conduction_band_eV": 0.56}, {"charges": "+1/0", "above_valence_band_eV": null, "below_conduction_band_eV": null}, {"charges": "0/-1", "above_valence_band_eV": null, "below_conduction_band_eV": null}], "capture_of_a_carrier": {"charge_before": 1, "captures": "hole", "zero_phonon_line_eV": 2.08, "relaxation_energy_eV": 0.69, "mean_phonon_energy_meV": 17, "huang_rhys_factor": 40.6, "classical_barrier_to_nonradiative_capture_eV": 0.71, "emission_peak_if_radiative_eV": 1.4, "emission_width_at_300_K_eV": 0.45}}}, "DD-RSH-CAM": {"method": {"name": "DD-RSH-CAM supercell at one k-point, with the atoms relaxed from where r²SCAN left them after a search in PBEsol, and from the structures that were supplied afterwards, and corrected for its size, with r²SCAN's changes of energy in a larger supercell of 96 atoms", "program": "Our DFT code, after the semilocal runs in VASP 6.6.1, with our own scripts for the search, the relaxations and the size correction", "known_error": "As it's run here, against 9 measured levels of interstitials (all in Si or Ge), this method was 0.23 eV off on average, or 20% of the gap (54% at worst), and mostly too high, where guessing mid-gap is 26% off. Any that it didn't find in the gap (2) count as at its edge. That missed our pass mark, since it lacked over a fifth of the levels. It gave no value for 1 more. As it's run here, against 31 measured levels of 4d and 5d metals on a site (21 in Si or Ge), this method was 0.17 eV off on average, or 13% of the gap (32% at worst), and mostly too high, where guessing mid-gap is 25% off. Any that it didn't find in the gap (6) count as at its edge. That passed our mark. It gave no value for 2 more. The tests of the method as it's run here weren't blind: the calculation, and our rules for which values count, were refined after results on those cases had been seen, though nothing was fitted to them."}, "values": {"host_band_gap_eV": 3.37, "stable_charges": null, "transition_levels": [{"charges": "+4/+3", "above_valence_band_eV": 0.65, "below_conduction_band_eV": 2.72}, {"charges": "+3/+2", "above_valence_band_eV": 0.8, "below_conduction_band_eV": 2.57}, {"charges": "+2/+1", "above_valence_band_eV": 2.62, "below_conduction_band_eV": 0.75}, {"charges": "+1/-1", "above_valence_band_eV": null, "below_conduction_band_eV": null}], "capture_of_a_carrier": {"charge_before": 3, "captures": "electron", "zero_phonon_line_eV": 2.57, "relaxation_energy_eV": 0.28, "mean_phonon_energy_meV": 26, "huang_rhys_factor": 10.7, "classical_barrier_to_nonradiative_capture_eV": 4.69, "emission_peak_if_radiative_eV": 2.29, "emission_width_at_300_K_eV": 0.3}}}}, "agreement": "This defect has no settled list of stable charges in HSE06 or DD-RSH-CAM, so the functionals aren't compared on those, or on whether it has donor or acceptor levels. Of the levels that can be compared, (+2/+1) differs most: r²SCAN, HSE06 and DD-RSH-CAM put it 74%, 79% and 78% of the way up their gaps, and differ by 5% of the gap. Levels that aren't settled in HSE06 and DD-RSH-CAM are left out of this comparison, and may differ more. These results aren't independent: they share the structures that were supplied, the hybrids otherwise start from r²SCAN's structures and spins, or from each other's, and try no other charge, and r²SCAN takes HSE06's band edges.", "formation_energy_from_the_elements_in_mid_gap": {"about": "The guest comes from its element at 0 K, and any atom that it replaces returns to its own, so no compound limits their chemical potentials. The Fermi level is in the middle of HSE06's gap, and each method has its own lowest charge there. The elements have r²SCAN's structures and magnetic orders in each method, but for weak moments and moves worth under 0.05 eV, and any change that r²SCAN found in a larger supercell is added in each. Unless it's noted otherwise, the r²SCAN and rev-vdW-DF2 values are VASP's, shifted by our DFT code's difference from it on single points in r²SCAN. The HSE06 value comes from the same code and supercells as its levels, with no dispersion forces. The rev-vdW-DF2 value comes from single points in VASP on r²SCAN's structures and spins, at each charge within 0.5 eV of the lowest in r²SCAN. HSE06's and rev-vdW-DF2's formation energies haven't been checked against measurements.", "r²SCAN": {"program": "VASP, shifted towards our DFT code", "charge": 2, "energy_eV": 3.44}, "HSE06": {"no_value": "It isn't settled in this method."}, "rev-vdW-DF2": {"program": "VASP, shifted towards our DFT code", "charge": 2, "energy_eV": 3.72}, "agreement": {"on_the_sign": "they agree", "spread_eV": 0.28, "spread_as_percent_of_the_mean_size": 8}}, "explaining_quantities": {"about": "These are for the first supercell, and the charges that came out stable, except those whose energy is only an estimate. Each functional relaxes from the last one's structure, and stops once it's predicted to gain under 8 meV more (16 in r²SCAN, after its first step), so distances may be a few hundredths of an Å off its own minimum, or still the last one's. One k-point can split bonds that should be equal, by as much as 6% for a soft centre in a narrow gap, and so a splitting of that size doesn't show a real distortion. A guest's move off its site may be false too. Orbitals are Kohn–Sham ones at the supercell's one k-point, which misses the band edges, and count from that functional's own valence-band top with no correction for the cell's charge, so they aren't transition levels. The nearest atoms needn't all be bonded.", "host_band_edges_on_r²SCAN's_structure_with_the_mean_potentials_aligned": {"r²SCAN": {"valence_band_top_eV": 0.0, "conduction_band_bottom_eV": 2.12}, "HSE06": {"valence_band_top_eV": -0.35, "conduction_band_bottom_eV": 2.29}}, "host_static_permittivity_in_r²SCAN_principal_values": [8.8, 8.8, 8.8], "r²SCAN": {"moments_and_shares": "within VASP's atomic spheres", "by_charge": {"+4": {"no_atom_moved_in_this_functional": true, "nearest_atoms_Å": {"Se": [2.44, 2.46, 2.51, 2.52], "Mg": [3.05]}, "largest_move_of_a_host_atom_Å": 2.86, "the_cell's_moment_μB": 1, "moment_on_the_guest_μB": 0.64, "highest_filled_orbital": {"eV": 0.53, "percent_on_the_guest": 66}, "lowest_empty_orbital": {"eV": 1.32, "percent_on_the_guest": 71}}, "+2": {"nearest_atoms_Å": {"Zn": [2.74, 2.75, 2.76], "Se": [2.78, 2.78, 2.79, 2.86, 2.86, 2.86], "Mg": [2.87]}, "largest_move_of_a_host_atom_Å": 0.33, "the_cell's_moment_μB": 3, "moment_on_the_guest_μB": 1.73, "highest_filled_orbital": {"eV": 0.98, "percent_on_the_guest": 66}, "lowest_empty_orbital": {"eV": 2.57, "percent_on_the_guest": 56}}, "+1": {"nearest_atoms_Å": {"Zn": [2.51, 2.89, 2.92], "Se": [2.72, 2.73, 2.81, 2.94, 3.03, 3.03], "Mg": [2.98]}, "largest_move_of_a_host_atom_Å": 0.38, "the_cell's_moment_μB": 2, "moment_on_the_guest_μB": 1.25, "highest_filled_orbital": {"eV": 1.72, "percent_on_the_guest": 42}, "lowest_empty_orbital": {"eV": 2.97, "percent_on_the_guest": 54}}, "-1": {"nearest_atoms_Å": {"Se": [2.59, 2.59, 2.59, 2.81], "Zn": [2.61, 2.61, 2.62], "Mg": [2.97]}, "largest_move_of_a_host_atom_Å": 1.35, "the_cell's_moment_μB": 0, "highest_filled_orbital": {"eV": 1.61, "percent_on_the_guest": 40}, "lowest_empty_orbital": {"eV": 3.16, "percent_on_the_guest": 64}}}}, "HSE06": {"moments_and_shares": "Hirshfeld's and Voronoi's, in our DFT code", "by_charge": {"+4": {"is_settled": false, "nearest_atoms_Å": {"Se": [2.44, 2.46, 2.5, 2.5]}, "largest_move_of_a_host_atom_Å": 2.88, "the_cell's_moment_μB": 1, "moment_on_the_guest_μB": 0.73, "highest_filled_orbital": {"eV": 0.5, "percent_on_the_guest": 51}, "lowest_empty_orbital": {"eV": 1.96, "percent_on_the_guest": 56}}, "+3": {"is_settled": false, "nearest_atoms_Å": {"Se": [2.66, 2.68, 2.75, 2.79, 2.79, 2.81], "Zn": [2.82, 2.82, 2.83], "Mg": [2.92]}, "largest_move_of_a_host_atom_Å": 0.38, "the_cell's_moment_μB": 2, "moment_on_the_guest_μB": 1.41, "highest_filled_orbital": {"eV": 0.52, "percent_on_the_guest": 51}, "lowest_empty_orbital": {"eV": 1.8, "percent_on_the_guest": 55}}, "+2": {"is_settled": false, "nearest_atoms_Å": {"Se": [2.75, 2.76, 2.76, 2.82, 2.82, 2.82], "Zn": [2.76, 2.77, 2.77], "Mg": [2.88]}, "largest_move_of_a_host_atom_Å": 0.35, "the_cell's_moment_μB": 3, "moment_on_the_guest_μB": 2.0, "highest_filled_orbital": {"eV": 1.03, "percent_on_the_guest": 54}, "lowest_empty_orbital": {"eV": 3.27, "percent_on_the_guest": 35}}, "+1": {"is_settled": false, "nearest_atoms_Å": {"Zn": [2.53, 2.91, 2.94], "Se": [2.7, 2.71, 2.78, 2.9, 2.98, 2.99], "Mg": [3.0]}, "largest_move_of_a_host_atom_Å": 0.38, "the_cell's_moment_μB": 2, "moment_on_the_guest_μB": 1.48, "highest_filled_orbital": {"eV": 1.9, "percent_on_the_guest": 33}, "lowest_empty_orbital": {"eV": 3.65, "percent_on_the_guest": 33}}, "-1": {"is_settled": false, "nearest_atoms_Å": {"Se": [2.57, 2.57, 2.57, 2.78], "Zn": [2.62, 2.63, 2.64], "Mg": [2.96]}, "largest_move_of_a_host_atom_Å": 1.37, "the_cell's_moment_μB": 0, "highest_filled_orbital": {"eV": 1.78, "percent_on_the_guest": 31}, "lowest_empty_orbital": {"eV": 3.83, "percent_on_the_guest": 39}}}}, "DD-RSH-CAM": {"moments_and_shares": "Hirshfeld's and Voronoi's, in our DFT code", "by_charge": {"+4": {"is_settled": false, "nearest_atoms_Å": {"Se": [2.43, 2.45, 2.5, 2.51]}, "largest_move_of_a_host_atom_Å": 2.88, "the_cell's_moment_μB": 1, "moment_on_the_guest_μB": 0.75, "highest_filled_orbital": {"eV": 0.37, "percent_on_the_guest": 50}, "lowest_empty_orbital": {"eV": 2.49, "percent_on_the_guest": 56}}, "+3": {"is_settled": false, "nearest_atoms_Å": {"Se": [2.67, 2.69, 2.74, 2.76, 2.77, 2.79], "Zn": [2.85, 2.85, 2.86], "Mg": [2.9]}, "largest_move_of_a_host_atom_Å": 0.41, "the_cell's_moment_μB": 2, "moment_on_the_guest_μB": 1.45, "highest_filled_orbital": {"eV": 0.43, "percent_on_the_guest": 50}, "lowest_empty_orbital": {"eV": 2.38, "percent_on_the_guest": 55}}, "+2": {"is_settled": false, "nearest_atoms_Å": {"Se": [2.75, 2.76, 2.76, 2.8, 2.8, 2.8], "Zn": [2.78, 2.79, 2.8], "Mg": [2.87]}, "largest_move_of_a_host_atom_Å": 0.35, "the_cell's_moment_μB": 3, "moment_on_the_guest_μB": 2.05, "highest_filled_orbital": {"eV": 0.99, "percent_on_the_guest": 54}, "lowest_empty_orbital": {"eV": 3.96, "percent_on_the_guest": 38}}, "+1": {"is_settled": false, "nearest_atoms_Å": {"Zn": [2.55, 2.91, 2.94], "Se": [2.71, 2.72, 2.78, 2.88, 2.93, 2.94], "Mg": [2.97]}, "largest_move_of_a_host_atom_Å": 0.35, "the_cell's_moment_μB": 2, "moment_on_the_guest_μB": 1.51, "highest_filled_orbital": {"eV": 2.23, "percent_on_the_guest": 34}, "lowest_empty_orbital": {"eV": 4.34, "percent_on_the_guest": 31}}, "-1": {"is_settled": false, "nearest_atoms_Å": {"Se": [2.57, 2.57, 2.58, 2.79], "Zn": [2.63, 2.63, 2.64], "Mg": [2.96]}, "largest_move_of_a_host_atom_Å": 1.37, "the_cell's_moment_μB": 0, "highest_filled_orbital": {"eV": 2.0, "percent_on_the_guest": 33}, "lowest_empty_orbital": {"eV": 4.49, "percent_on_the_guest": 37}}}}}, "structure": {"host": {"relaxed_in": "r²SCAN", "relaxed_by": "our DFT code", "cell": {"a": 5.738}, "sites": [["Mg", "1a", 0, 0, 0], ["Zn", "3c", 0, 0.5, 0.5], ["Se", "4e", 0.2562, 0.2562, 0.2562]], "starting_structure": "an ordered model of a disordered alloy, made by putting other elements into a structure from the Materials Project or the Crystallography Open Database and relaxing it with the learned potential PET-OMat"}, "defect_in_r²SCAN": {"supercell_vectors_Å": [[-5.738, -5.738, 5.738], [-5.738, 5.738, 5.738], [-5.738, 0.0, -11.475]], "the_16_nearest_atoms_from_the_guest_by_charge_Å": {"+4": [["Se", 1.29, 1.46, 1.47], ["Se", 1.28, -1.49, -1.48], ["Se", -1.47, 1.44, -1.44], ["Se", -1.5, -1.44, 1.43], ["Mg", -3.05, 0.0, -0.03], ["Zn", 2.77, -2.92, 0.14], ["Zn", -0.34, -2.84, -2.84], ["Zn", 2.78, 0.07, -2.92], ["Zn", 2.79, 2.92, -0.07], ["Zn", 2.78, -0.13, 2.94], ["Zn", -0.22, 2.91, 2.94], ["Zn", 0.0, -3.02, 3.0], ["Zn", -0.03, 3.0, -3.03], ["Zn", -3.11, 0.12, 3.06], ["Zn", -3.09, -3.08, -0.14], ["Zn", -3.12, 3.07, 0.08]], "+2": [["Zn", -1.54, -1.65, 1.55], ["Zn", -1.56, 1.55, -1.65], ["Zn", 1.66, 1.56, 1.56], ["Se", 0.01, 2.78, -0.02], ["Se", 0.04, -0.03, 2.78], ["Se", -2.79, -0.03, -0.01], ["Se", 2.86, -0.04, -0.01], ["Se", -0.01, -0.05, -2.86], ["Se", 0.03, -2.86, -0.03], ["Mg", 1.65, -1.66, -1.66], ["Se", -2.67, 2.69, 2.67], ["Zn", -1.38, 1.38, 4.29], ["Zn", -1.39, 4.31, 1.38], ["Zn", -4.31, 1.4, 1.38], ["Zn", 1.45, 1.36, -4.33], ["Zn", 1.51, -4.31, 1.42]], "+1": [["Zn", -1.4, 1.41, -1.53], ["Se", -2.67, -0.39, 0.35], ["Se", 0.39, 2.68, 0.35], ["Se", 0.31, -0.38, -2.76], ["Zn", -1.34, -1.86, 1.77], ["Zn", 1.87, 1.37, 1.78], ["Se", 0.22, -0.2, 2.92], ["Mg", 1.85, -1.85, -1.43], ["Se", 3.02, -0.21, 0.2], ["Se", 0.18, -3.02, 0.15], ["Se", -2.49, 2.5, 2.87], ["Zn", -4.11, 1.18, 1.59], ["Zn", -1.17, 4.12, 1.59], ["Zn", 1.69, 1.14, -4.12], ["Mg", -4.1, -1.71, -1.28], ["Mg", 1.69, 4.13, -1.26]], "-1": [["Se", 0.97, 2.22, -0.91], ["Se", 0.93, -0.94, 2.23], ["Se", -2.22, -0.97, -0.93], ["Zn", -0.09, 0.06, -2.6], ["Zn", 2.61, 0.08, 0.12], ["Zn", -0.12, -2.62, 0.12], ["Se", -1.63, 1.59, 1.64], ["Mg", 1.72, -1.74, -1.69], ["Zn", -0.49, 3.5, 0.5], ["Zn", -3.54, 0.46, 0.48], ["Zn", -0.47, 0.48, 3.57], ["Se", -1.69, 1.62, -3.88], ["Se", 1.24, -1.26, -4.2], ["Se", 4.22, -1.24, -1.18], ["Se", 1.2, -4.23, -1.22], ["Se", 3.92, 1.62, 1.71]]}}}, "notes": {"on all the methods": ["Charges from +5 to −3 were calculated, in a supercell of 48 atoms whose images lie 9.9 Å apart. There, at one mean-value k-point, away from Γ, VASP relaxed 248 defect structures with PBEsol, and then, with r²SCAN, the best at each charge that the defect held. A relaxation stops, often at its first step in the second functional, once it is predicted to gain under 4 meV more in the first or 8 meV in the second (16 after its first step), and that gain is counted. One that runs out of steps may have up to 50 meV left. The size correction (after Kumagai and Oba) uses a static permittivity of 8.8. Of the structures in PBEsol, 168 began from random places, at charges of +5, +4, +3, +2, +1, 0 and −1. An earlier best structure at each such charge was also relaxed further in PBEsol, towards a tolerance of 0.2 meV. Where PBEsol left other forms near the best there, the lowest few were relaxed in r²SCAN too. Last, 13 in PBEsol began from the best structure of a nearby charge. That stage, with its finds carried to nearby charges, lowered the first supercell's own state by 0.17 eV at +4. Since the first supercell's size can decide between close structures, three more of them, at charges of +5, +4 and −1, were relaxed in r²SCAN in a larger one too. No clearly lower state came of that. After all that, two more structures were supplied, since other runs of ours suggested a lower state or a further stable charge. At +5 and +4 there were two that we had reached by relaxations, at this charge or others, from a structure that our searches by DFT had found for another guest in this crystal. Each was relaxed in r²SCAN in the first supercell and, if it was sound there, in the larger one, which decides. That lowered r²SCAN's own state by 0.53 eV at +5 and 0.62 eV at +4. Each form that we had reached so was also tried in PBEsol at any nearby charge where it seemed promising, and only the best were supplied.", "But for what was supplied, only its likeliest places and some random ones were calculated, so a lower one may have been missed.", "A guest that takes a host atom's site, and leaves that atom between the others, can count as this defect too, but the search often misses such forms. The values aren't compared with those of the two as separate defects, which may cost less.", "At a charge of +4 it has in effect taken one Mg's site in the first supercell, so the atom without a site is the host's.", "Only the nearest neighbours are listed, so longer bonds may be left out.", "Every value leaves out spin–orbit coupling, which in r²SCAN narrows the host's gap by 0.12 eV (6%). It is strong in the 5d shell of Ta, so any level or spin that involves that shell is less sure.", "The host was relaxed with its symmetry kept. On a coarser k-mesh that both codes took, VASP's gap with the supercell's PAW files differs from our DFT code's in HSE06 by −0.017 eV (−0.7%), and in DD-RSH-CAM by −0.040 eV (−1.2%).", "DD-RSH-CAM's share of exact exchange comes from the electronic permittivity in r²SCAN, and wasn't made self-consistent. Fitted to the screening in the random-phase approximation on r²SCAN's bands, its inverse range is 1.21 Å⁻¹.", "The search can still miss a lower structure. In 91 settled defects of a random sample, twelve further random starting structures at each charge that they held lowered the least energy at some Fermi level by over 0.1 eV in 11, in r²SCAN's first supercell. The median of those falls was 0.4 eV (17% of the gap), and the largest 1.9 eV. Counting unstable charges too, 27 of 424 states fell by over 0.1 eV. This record's search had one more round than was tested there, and how often that still misses a structure wasn't measured.", "At a charge of +4, the search's last stage replaced its earlier state, for a gain of under 0.5 eV. That earlier state could still be the lower in a larger supercell or a hybrid.", "To scale any error here, 0.1 eV is 3.8% of this crystal's gap in HSE06. The tests and other runs of ours that the methods' notes cite mostly used earlier builds of the programs."], "on r²SCAN": ["Aligned by the mean electrostatic potential, HSE06's valence-band top lies 0.35 eV below r²SCAN's, and its conduction-band bottom 0.17 eV above r²SCAN's, whose gap is 2.12 eV with the supercell's settings. Unless it is said below, a deep level stays put while those edges move, so its depth changes by that edge's shift.", "With r²SCAN, VASP also relaxed the states that are stable or nearly so in a larger supercell, of 96 atoms whose images lie 14.1 Å apart, and corrected them likewise. That changed their energies by +0.09 eV at +5, −0.10 eV at +4, +0.03 eV at +3, +0.01 eV at +2, −0.04 eV at +1, +0.19 eV at 0 and −0.02 eV at −1. The results include those changes, while the structures and the relaxation that follows a capture are the first cell's. Any other charge takes the change of the nearest one that was repeated. Counting from the valence-band top, the first cell alone gave (+5/+4) at 0.12 eV; (+4/+3) at 0.53 eV; (+3/+2) at 0.56 eV; (+2/+1) at 2.01 eV; (+1/0) at 2.30 eV.", "The level (+4/+2) takes more than one electron at once, but there the charge +3 lies 0.06 eV higher, so near that a negative U isn't shown. The level (+1/−1) takes more than one electron at once, but there the charge 0 lies 0.04 eV higher, so near that a negative U isn't shown.", "At a charge of +2, with three unpaired electrons and 83% of the atoms' spin on one Ta, it has 3 Zn at 2.75 Å, 6 Se at 2.78 to 2.86 Å and 1 Mg at 2.87 Å. At a charge of +4, with one unpaired electron and 86% of the atoms' spin on one Ta, it has 4 Se at 2.44 to 2.52 Å, and one Mg atom has moved 2.9 Å away from it. At a charge of +1, with two unpaired electrons and 87% of the atoms' spin on one Ta, it has 3 Zn at 2.51 to 2.92 Å, 6 Se at 2.72 to 3.03 Å and 1 Mg at 2.98 Å. At a charge of −1, it has 4 Se at 2.59 to 2.81 Å, 3 Zn at 2.61 Å and 1 Mg at 2.97 Å, and one Mg atom has moved 1.3 Å towards it.", "These energies put the crystal 14 meV per atom above its competing phases of other formulas, which is within the functional's error, so it is taken as level with them, which narrows the chemical potentials' range or fixes them. From its element at 0 K, whatever else that would form, it costs 0.06 eV less.", "At a charge of +1 the defect can capture a hole from the valence-band top, which frees 1.96 eV. The atoms then move, by 6.3 amu^½ Å in mass-weighted distance, and give 0.67 eV to phonons, so the emission peaks at 1.29 eV. Of that relaxation, 0.11 eV is the correction for the cell's size, mostly for the ions' polarisation beyond it. The motion and its forces are only those within the cell. By the forces that set off that motion, the phonons' mean energy is 17 meV, and so the Huang–Rhys factor is 39. That makes the band 0.25 eV wide at half its height in the cold, and 0.45 eV at 300 K. The two states' parabolas cross 0.62 eV up, which is the classical barrier to capture without light. Any error in HSE06's gap passes into these energies. Stiff modes rule the phonons' mean energy, so the Huang–Rhys factor is a lower bound. This isn't the light of a transition within Ta's own d or f shells, which wasn't calculated. In our tests of an earlier version of this method in GaN, emission peaks were 0.15 to 0.9 eV too low, or 4 to 26% of its gap.", "At a charge of −3 at least one starting structure didn't settle, or moved atoms too far out for this cell, and is left out. Where Ta has a partly filled d or f shell, its levels are less sure, since r²SCAN misplaces such a shell.", "With the Fermi level at the valence-band top, the formation energy is 11.67 eV at a charge of −2 and 15.21 eV at −3. By these runs those charges are never stable, and in a larger cell the defect may not keep them.", "With the Fermi level less than 0.08 eV above the valence-band top its energy is below zero, so it would form until it had pushed the Fermi level back.", "The size correction reaches 4.8 eV in the first supercell, so the energy at a charge of +5, +4 and +3 is less sure. HSE06 often makes so wide a gap too narrow, by a few tenths of an eV or, in the widest, by over 2 eV, so levels may lie further from one edge or both than is given, and one just inside the true gap may be missed. The edges' error also passes into the formation energies of charged states, and of those with a shallow or localised carrier.", "The chemical potentials rest on energies at 0 K in r²SCAN, by our DFT code, of the elements, the host and any competing phases, each relaxed within its symmetry and searched for lower magnetic states in small cells. Those phases were picked from lists of known and predicted crystals by earlier calculations and learned potentials' estimates, so one may have been missed. Unmeasured cells that seem to be only the host with a little of the guest weren't counted.", "The potentials depend on a compound of which our lists have no measured structure. If it isn't really so stable, the defect would usually cost less."], "on HSE06": ["Our DFT code then relaxed the perfect cell and eleven of the defect's structures in HSE06, on the same lattice. The perfect cell's atoms hardly moved. The valence-band top and the gap of 2.64 eV are HSE06's by our DFT code for the crystal's own cell, whose atoms were relaxed likewise, but on a k-mesh and with its symmetry kept. That hardly changed the gap.", "At each structure's end our DFT code searched for a lower electronic state, with the net spin free. The atoms were held in that search, so it can miss a state that is lower only once they have moved. For the states that count it found none more than 0.03 eV lower.", "Last, this hybrid relaxed the defect straight from each supplied structure. At +5 and +4 that gave the state that counts, whose gain on relaxing is from there.", "With r²SCAN, VASP also relaxed the states that are stable or nearly so in a larger supercell, of 96 atoms whose images lie 14.1 Å apart, and corrected them likewise. That changed their energies by +0.09 eV at +5, −0.10 eV at +4, +0.03 eV at +3, +0.01 eV at +2, −0.04 eV at +1, +0.19 eV at 0 and −0.02 eV at −1. HSE06 wasn't run in that cell, and its energies at those charges are given the same changes. Any other charge takes the change of the nearest one that was repeated.", "As the Fermi level rises through the gap, the defect's charge seems to go from +4 to +3, then +2, then +1, then 0, then −1. (+4/+3) lies 0.46 eV above the valence-band top and 2.18 eV below the conduction-band bottom. (+3/+2) lies 0.54 eV above the valence-band top and 2.10 eV below the conduction-band bottom. (+2/+1) lies 2.08 eV above the valence-band top and 0.56 eV below the conduction-band bottom. (+1/0) isn't settled: at a charge of 0, a further electron may well be held like the one before it, but this method can't show by how much. Whatever that state's energy, the charges +1 and −1 cross 2.61 eV above the valence-band top and 0.03 eV below the conduction-band bottom, so the donor level is at least that deep. (0/−1) isn't settled: at a charge of 0, a further electron may well be held like the one before it, but this method can't show by how much. The charge of −1 may not be stable at all, since the state at a charge of 0 may lie lower.", "Counting from the valence-band top, the study from r²SCAN's energies, in the same gap, has (+4/+2) at 0.60 eV; (+2/+1) at 1.96 eV; (+1/−1) at 2.48 eV.", "At a charge of +3, with two unpaired electrons and 71% of the atoms' spin on one Ta, it has 6 Se at 2.66 to 2.81 Å, 3 Zn at 2.82 Å and 1 Mg at 2.92 Å. At a charge of +4, with one unpaired electron and 73% of the atoms' spin on one Ta, it has 4 Se at 2.44 to 2.50 Å, and one Mg atom has moved 2.9 Å away from it. At a charge of +2, with three unpaired electrons and 67% of the atoms' spin on one Ta, it has 6 Se at 2.75 to 2.82 Å, 3 Zn at 2.77 Å and 1 Mg at 2.88 Å. At a charge of +1, with two unpaired electrons and 72% of the atoms' spin on one Ta, it has 3 Zn at 2.53 to 2.94 Å, 6 Se at 2.70 to 2.99 Å and 1 Mg at 3.00 Å. At a charge of −1, it has 4 Se at 2.57 to 2.78 Å, 3 Zn at 2.63 Å and 1 Mg at 2.96 Å, and one Mg atom has moved 1.4 Å towards it.", "The defect's own relaxation in HSE06 gained 0.01 eV at +5, 0.01 eV at +4, 0.03 eV at +3, 0.03 eV at +2, 0.03 eV at +1, 0.02 eV at 0, 0.02 eV at −1, 0.03 eV at −2 and 0.03 eV at −3.", "At a charge of +1 the defect can capture a hole from the valence-band top, which frees 2.08 eV. The atoms then move, by 6.2 amu^½ Å in mass-weighted distance, and give 0.69 eV to phonons, so the emission peaks at 1.40 eV. Of that relaxation, 0.10 eV is the correction for the cell's size, mostly for the ions' polarisation beyond it. The motion and its forces are only those within the cell. By the forces that set off that motion, the phonons' mean energy is 17 meV, and so the Huang–Rhys factor is 41. That makes the band 0.25 eV wide at half its height in the cold, and 0.45 eV at 300 K. The two states' parabolas cross 0.71 eV up, which is the classical barrier to capture without light. Any error in HSE06's gap passes into these energies. Stiff modes rule the phonons' mean energy, so the Huang–Rhys factor is a lower bound. This isn't the light of a transition within Ta's own d or f shells, which wasn't calculated. This hybrid's light, as it's calculated here, wasn't checked against measurement.", "At a charge of −3 at least one starting structure didn't settle, or moved atoms too far out for this cell, and is left out. Where Ta has a partly filled d or f shell, its levels are less sure, since its starting structures and spins come mostly from semilocal functionals, and a hybrid too can misplace such a shell.", "These further numbers aren't settled. By HSE06's own states, at +5, +4, +3, +2, +1, 0, −1, −2 and −3, (+1/0) lies 0.09 eV inside the conduction band.", "The charge +3 is stable by only 0.04 eV, which is within this method's error, so it may not be stable at all. HSE06 often makes so wide a gap too narrow, by a few tenths of an eV or, in the widest, by over 2 eV, so levels may lie further from one edge or both than is given, and one just inside the true gap may be missed."], "on DD-RSH-CAM": ["Our DFT code then relaxed the perfect cell and eleven of the defect's structures in DD-RSH-CAM, on the same lattice. The perfect cell's atoms moved by up to 0.02 Å, which gained 0.03 eV, and the defect's structures were given the same moves beforehand. The valence-band top and the gap of 3.37 eV are DD-RSH-CAM's by our DFT code for the crystal's own cell, whose atoms were relaxed likewise, but on a k-mesh and with its symmetry kept. That widened the gap by 0.01 eV. DD-RSH-CAM's share of exact exchange falls from 100% at short range to 17% at long range, which is the inverse of the crystal's electronic permittivity, and is half way between at 0.4 Å.", "At each structure's end our DFT code searched for a lower electronic state, with the net spin free. The atoms were held in that search, so it can miss a state that is lower only once they have moved. For the states that count it found none more than 0.03 eV lower.", "Last, this hybrid relaxed the defect straight from each supplied structure. At +5 and +4 that gave the state that counts, whose gain on relaxing is from there.", "With r²SCAN, VASP also relaxed the states that are stable or nearly so in a larger supercell, of 96 atoms whose images lie 14.1 Å apart, and corrected them likewise. That changed their energies by +0.09 eV at +5, −0.10 eV at +4, +0.03 eV at +3, +0.01 eV at +2, −0.04 eV at +1, +0.19 eV at 0 and −0.02 eV at −1. DD-RSH-CAM wasn't run in that cell, and its energies at those charges are given the same changes. Any other charge takes the change of the nearest one that was repeated.", "As the Fermi level rises through the gap, the defect's charge seems to go from +4 to +3, then +2, then +1, then −1. (+4/+3) lies 0.65 eV above the valence-band top and 2.72 eV below the conduction-band bottom. (+3/+2) lies 0.80 eV above the valence-band top and 2.57 eV below the conduction-band bottom. (+2/+1) lies 2.62 eV above the valence-band top and 0.75 eV below the conduction-band bottom. (+1/−1) isn't settled: at a charge of 0, a further electron may well be held like the one before it, but this method can't show by how much. Whatever that state's energy, the charges +1 and −1 cross 3.19 eV above the valence-band top and 0.18 eV below the conduction-band bottom, so the donor level is at least that deep. The charge of −1 may not be stable at all, since the state at a charge of 0 may lie lower.", "Counting from the valence-band top, the study from r²SCAN's energies, in HSE06's gap of 2.6 eV, has (+4/+2) at 0.60 eV; (+2/+1) at 1.96 eV; (+1/−1) at 2.48 eV. That puts (+4/+2) 2.04 eV, (+2/+1) 0.68 eV and (+1/−1) 0.15 eV below HSE06's conduction-band bottom.", "At a charge of +3, with two unpaired electrons and 72% of the atoms' spin on one Ta, it has 6 Se at 2.67 to 2.79 Å, 3 Zn at 2.85 Å and 1 Mg at 2.90 Å. At a charge of +4, with one unpaired electron and 75% of the atoms' spin on one Ta, it has 4 Se at 2.43 to 2.51 Å, and one Mg atom has moved 2.9 Å away from it. At a charge of +2, with three unpaired electrons and 68% of the atoms' spin on one Ta, it has 6 Se at 2.75 to 2.80 Å, 3 Zn at 2.79 Å and 1 Mg at 2.87 Å. At a charge of +1, with two unpaired electrons and 73% of the atoms' spin on one Ta, it has 3 Zn at 2.55 to 2.94 Å, 6 Se at 2.71 to 2.94 Å and 1 Mg at 2.97 Å. At a charge of −1, it has 4 Se at 2.57 to 2.79 Å, 3 Zn at 2.63 Å and 1 Mg at 2.96 Å, and one Mg atom has moved 1.4 Å towards it.", "The defect's own relaxation in DD-RSH-CAM gained 0.01 eV at +5, 0.01 eV at +4, 0.06 eV at +3, 0.06 eV at +2, 0.06 eV at +1, 0.05 eV at 0, 0.06 eV at −1, 0.07 eV at −2 and 0.07 eV at −3.", "At a charge of +3 the defect can capture an electron from the conduction-band bottom, which frees 2.57 eV. The atoms then move, by 2.2 amu^½ Å in mass-weighted distance, and give 0.28 eV to phonons, so the emission peaks at 2.29 eV. Of that relaxation, 0.09 eV is the correction for the cell's size, mostly for the ions' polarisation beyond it. The motion and its forces are only those within the cell. By the forces that set off that motion, the phonons' mean energy is 26 meV, and so the Huang–Rhys factor is 11. That makes the band 0.20 eV wide at half its height in the cold, and 0.30 eV at 300 K. The two states' parabolas cross 4.7 eV up, which is the classical barrier to capture without light. Any error in DD-RSH-CAM's gap passes into these energies. Stiff modes rule the phonons' mean energy, so the Huang–Rhys factor is a lower bound. This isn't the light of a transition within Ta's own d or f shells, which wasn't calculated. This hybrid's light, as it's calculated here, wasn't checked against measurement.", "At a charge of −3 at least one starting structure didn't settle, or moved atoms too far out for this cell, and is left out. Where Ta has a partly filled d or f shell, its levels are less sure, since its starting structures and spins come mostly from semilocal functionals, and a hybrid too can misplace such a shell.", "These further numbers aren't settled. By DD-RSH-CAM's own states, at +5, +4, +3, +2, +1, 0, −1, −2 and −3, (+1/0) lies 0.04 eV inside the conduction band.", "The charge +3 is stable by only 0.08 eV, which is within this method's error, so it may not be stable at all."]}, "run_times": ["HSE06 single point, with a search for lower states, in our DFT code, 2 runs (48 to 49 atoms): 113 to 161 s each on 8 vCPUs (AMD EPYC).", "HSE06 relaxation, with a search for lower states, in our DFT code, 10 runs (48 to 49 atoms): 54 to 1,022 s each on 8 vCPUs (AMD EPYC, Intel Xeon).", "HSE06 band edges of the host in our DFT code (8 atoms): 8 s on 16 vCPUs (AMD EPYC).", "HSE06 relaxation of the host's own cell in our DFT code (8 atoms): 14 s on 8 vCPUs (AMD EPYC).", "HSE06 band edges of the host in our DFT code (8 atoms): 13 s on 8 vCPUs (AMD EPYC).", "DD-RSH-CAM single point, with a search for lower states, in our DFT code, 2 runs (48 to 49 atoms): 151 to 193 s each on 8 vCPUs (AMD EPYC).", "DD-RSH-CAM relaxation, with a search for lower states, in our DFT code, 10 runs (48 to 49 atoms): 108 to 2,046 s each on 8 vCPUs (AMD EPYC, Intel Xeon).", "DD-RSH-CAM band edges of the host in our DFT code (8 atoms): 13 s on 16 vCPUs (AMD EPYC).", "DD-RSH-CAM relaxation of the host's own cell in our DFT code (8 atoms): 32 s on 8 vCPUs (Intel Xeon).", "DD-RSH-CAM band edges of the host in our DFT code (8 atoms): 18 s on 8 vCPUs (Intel Xeon).", "HSE06 relaxation, with a search for lower states, in our DFT code, 2 runs (49 atoms): 14 to 24 s each on one H100.", "DD-RSH-CAM relaxation, with a search for lower states, in our DFT code, 2 runs (49 atoms): 21 to 30 s each on one H100.", "HSE06 single point of a reference in our DFT code (1 atoms): 13 s on 8 vCPUs (AMD EPYC).", "r²SCAN single point, with a search for lower states, in our DFT code, 5 runs (48 to 49 atoms): 40 to 213 s each on 8 vCPUs (AMD EPYC, AMD EPYC 9755, Intel Xeon).", "r²SCAN single point of a reference in our DFT code (1 atoms): 16 s on 8 vCPUs (Intel Xeon)."]}